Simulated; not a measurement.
{"formula": "C10H16Cl4CoN6O2", "space_group": "C2/c", "property": "Bader charges", "method": {"name": "r²SCAN+rVV10, with Bader's analysis of the density", "program": "our DFT code", "known_error": "In our tests on over 100 crystals, our DFT code's and VASP's mean charges of an element differed by 0.01 e in the median, and by about 0.3 e at most, in perchlorates, where our DFT code's match a calculation with all the electrons."}, "notes": ["Sites are numbered by element in the order of the structure's list, and are given only where an element's atoms differ by 0.05 e or more.", "A Bader charge is not an oxidation state: in a salt it's usually smaller, and in an alloy it also counts how the atoms share the space.", "Our own script averages the atoms' charges, and gives any maximum of the density on a bond between two like atoms of a non-metal or metalloid to those atoms.", "The remaining notes are on the crystal's structure and ground state.", "Without a U, the gap in r²SCAN+rVV10 of a compound with moments on an open d shell can be several times too narrow.", "r²SCAN+rVV10 can choose the wrong magnetic order, or give one to a crystal that really has none."], "caution": "The crystal's structure or ground state is in some doubt; see the notes after the results.", "values": {"mean_charges_e": {"Co": 1.15, "C": 0.8, "O": -1.25, "N": -1.33, "H": 0.26, "Cl": -0.69}, "charges_of_unlike_sites_e": {"C1": 1.98, "C2": 0.3, "C3": 1.16, "C4": 0.08, "C5": 0.46, "H1": 0.07, "H2": 0.51, "H3": 0.09, "H4": 0.11, "H5": 0.08, "H6": 0.52, "H7": 0.49, "H8": 0.17}, "mean_basin_volumes_Å3": {"Co": 12.2, "C": 8.0, "O": 17.5, "N": 13.3, "H": 4.6, "Cl": 31.3}}, "structure": {"cell": {"a": 12.494, "b": 7.828, "c": 17.575, "beta": 108.93}, "sites": [["Co", "4e", 0, 0.0644, 0.25], ["C", "8f", 0.0642, 0.2594, 0.0507], ["C", "8f", 0.0918, 0.4656, 0.1584], ["C", "8f", 0.2191, 0.0779, 0.0447], ["C", "8f", 0.2133, 0.3564, 0.8804], ["C", "8f", 0.2422, 0.2662, 0.1552], ["O", "8f", 0.034, 0.3046, 0.4797], ["N", "8f", 0.1122, 0.1399, 0.014], ["N", "8f", 0.1352, 0.3252, 0.1219], ["N", "8f", 0.2551, 0.0344, 0.5027], ["H", "8f", 0.0203, 0.4201, 0.1754], ["H", "8f", 0.0605, 0.1031, 0.9575], ["H", "8f", 0.0663, 0.4302, 0.6152], ["H", "8f", 0.1278, 0.4007, 0.8527], ["H", "8f", 0.1596, 0.5082, 0.211], ["H", "8f", 0.1657, 0.4151, 0.4749], ["H", "8f", 0.2049, 0.0803, 0.4484], ["H", "8f", 0.2098, 0.1769, 0.7878], ["Cl", "8f", 0.0539, 0.0941, 0.6616], ["Cl", "8f", 0.1541, 0.2088, 0.3248]], "relaxed_in": "r²SCAN+rVV10", "starting_structure": "a measured one from the Crystallography Open Database"}, "ground_state": {"method": "r²SCAN+rVV10", "program": "our DFT code", "energy_above_hull_meV_per_atom": 146, "magnetic_order": "ferromagnetic", "kind_of_order_is_decided_in_this_method": false}, "notes_on_the_results": {"notes": ["The remaining notes are on the crystal's structure and ground state.", "The magnetic order is undecided, since the lowest states are too close to rank with confidence. The spins lie 7.4 Å or more apart and hardly couple, so they would be paramagnetic at all but the lowest temperatures.", "The gap depends on the order: in r²SCAN+rVV10 and on the same k-points, another state, with opposed spins and no net moment, has a gap that is 0.06 eV wider."]}, "run_times": {"this_property": ["Our DFT code, r²SCAN+rVV10 single point with Bader charges (78 atoms, 72 k-points, spin-polarised): 73 s on 16 vCPUs (AMD EPYC)."]}}